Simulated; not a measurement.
{"formula": "Mg3ZnIn", "space_group": "C2/m", "property": "optical response and colour of a metal", "method": {"name": "r²SCAN", "program": "dft", "known_error": "In our tests on 21 metals, its reflectance near 633 nm missed the measured one by 4 percentage points in the median, but by 19 to 28 in copper, TiN and AuAl₂, and in an earlier test by 38 in VN."}, "notes": ["The spectrum is that of independent particles, without local fields or spin–orbit coupling. The free electrons' damping isn't calculated, but taken as 0.1 eV. The transitions between bands are smeared by 0.1 eV, and their lifetimes, which would smooth peaks and dips, are left out.", "A reflectance is a flat surface's at normal incidence, and the colour is that of its mirror reflection in daylight. They and ε are means over polarisations. The film is free-standing and has that mean ε, and the sunlight is AM1.5G. The sphere is far smaller than the wavelength, and a value for a range is a mean over photon energy.", "The lowest plasmon is taken as the first energy at which ε₁ rises through zero with an ε₂ under 2, or under 5 if that zero is sharp. The strongest peak of energy loss can lie far higher. Over 8 eV ε₁ often grazes zero, so the plasmon can be many eV wide, and another zero could have counted. Its energy hasn't been tested against measurement."], "structure": {"cell": {"a": 10.109, "b": 4.499, "c": 9.13, "beta": 94.45}, "sites": [["Mg", "4i", 0.0378, 0, 0.3382], ["Mg", "4i", 0.2746, 0, 0.7835], ["Mg", "4i", 0.4125, 0, 0.1231], ["Zn", "4i", 0.1209, 0, 0.0562], ["In", "4i", 0.3461, 0, 0.4415]], "relaxed_in": "r²SCAN", "starting_structure": "a calculated one from the Alexandria database"}, "values": {"unscreened_plasma_energy_of_free_electrons_eV": 7.35, "least_unscreened_plasma_energy_over_polarisations_eV": 6.97, "polarisation_of_plasmon_and_onset": "in the direction in which the crystal conducts best", "lowest_plasmon_eV": 11.43, "interband_onset_eV": null, "reflectance_percent": {"450 nm": 88, "550 nm": 87, "633 nm": 87, "650 nm": 87}, "permittivity_at_633_nm": {"ε1": -37, "ε2": 21}, "interband_ε2": {"0.5 eV": 105, "0.75 eV": 81, "1 eV": 68, "1.25 eV": 45, "1.5 eV": 32, "2 eV": 18, "3 eV": 4.7, "5 eV": 0.96}, "plasmonic_quality_−ε1/ε2_at_633_nm": 1.8, "colour_CIELAB": {"L*": 95, "a*": 0, "b*": 0, "C*": 0}, "sunlight_absorbed_by_an_opaque_piece_percent": 14, "daylight_through_a_10_nm_film_percent": 15, "width_of_hyperbolic_range_eV": 0.0, "absorption_of_a_small_sphere_in_water_um2_per_um3": {"400 to 700 nm": 4.9, "700 to 1350 nm": 1.7}, "mean_interband_ε2_from_800_to_2500_nm": 63}, "ground_state": {"method": "r²SCAN", "program": "dft", "energy_above_hull_meV_per_atom": 62, "magnetic_order": "none"}, "notes_on_the_results": {"notes": ["The free electrons' plasma energy is 7.35 eV (7.9 at 43° from a, 7.2 along b and 7.0 at 39° from c). The plasmon is given for light polarised in the direction in which the crystal conducts best. With the transitions between bands, the lowest plasmon lies at 11.43 eV, where that polarisation's ε₁ rises through zero and ε₂, with the free electrons' part, is 0.18.", "For light polarised in the direction in which the crystal conducts best, the ε₂ of the transitions between bands is already over 1 at 0.3 eV, the lowest energy that is looked at, so no onset is given. A clear window, in which it stays under 1 just above the plasmon, is looked for only where the plasmon lies under 5 eV.", "At 633 nm, depending on the polarisation, the reflectance runs from 83 to 91%, a contrast of 9 points by the unrounded values.", "The absorption of a small sphere of it in water has no strong, clear peak between 0.5 and 5 eV, but rises to 142 μm² per μm³ by 5 eV. The sphere's plasmon needs ε₁ near −3.5 and a small ε₂."]}, "run_times": {"this_property": ["r²SCAN single point with independent-particle optics (10 atoms, 300 k-points, 117 bands, k·p interpolation between the k-points): 43 s on 16 vCPUs (AMD EPYC)."]}}